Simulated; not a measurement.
{"formula": "KNiCl3", "space_group": "P6_3/mmc", "property": "effective masses", "method": {"name": "r²SCAN+U without spin–orbit coupling or phonons, as the bare bands' conductivity masses, averaged over each edge's carriers at 300 K", "program": "The DFT code and BoltzTraP2 26.3.1"}, "notes": ["A carrier's mass is the harmonic mean over directions.", "The distance to the next band is the least at one k-point, among the states within 0.1 eV of the edge.", "The masses are averaged over magnetic domains.", "The moments are held in their order, which a real crystal may have lost at 300 K. Another order, even of nearly the same energy, can halve or double a heavy mass.", "These masses can depend strongly on the U, and with the same U two codes differed by a quarter in one of our tests. Real carriers in such a crystal may hop as small polarons, which are left out.", "The remaining notes are on the crystal's structure and ground state.", "In our tests on five chlorides and bromides, the gap in r²SCAN with a U was up to 1.5 eV too narrow.", "r²SCAN+U can choose the wrong magnetic order, or give one to a crystal that really has none."], "caution": "Some of these results are doubtful; see the notes after them.", "values": {"electron_mass_mₑ": 9.1, "electron_masses_by_direction_mₑ": {"in the ab plane": 6.8, "along c": 28}, "electron_density_of_states_mass_mₑ": 13, "effective_density_of_conduction_states_at_300_K_per_cm3": 1.2e+21, "distance_to_the_next_conduction_band_of_its_spin_eV": 0.0, "hole_mass_mₑ": 3.6, "hole_masses_by_direction_mₑ": {"in the ab plane": 2.9, "along c": 7.1}, "hole_density_of_states_mass_mₑ": 5.8, "effective_density_of_valence_states_at_300_K_per_cm3": 3.5e+20, "distance_to_the_next_valence_band_of_its_spin_eV": 0.0}, "structure": {"cell": {"a": 6.862, "c": 5.902}, "sites": [["K", "2c", "1/3", "2/3", 0.25], ["Ni", "2a", 0, 0, 0], ["Cl", "6h", 0.8396, 0.6792, 0.25]], "relaxed_in": "r²SCAN+U (U = 2.4 eV on Ni)", "starting_structure": "a calculated one from the Alexandria database"}, "ground_state": {"method": "r²SCAN+U", "program": "dft", "energy_above_hull_meV_per_atom": 0, "magnetic_order": "antiferromagnetic"}, "notes_on_the_results": {"notes": ["Two bands of one spin meet at the conduction bottom, to within 5 meV.", "The magnetic cell is twice as large as the crystal's primitive cell. That folds the bands, so the next band can be the same one, brought from another wavevector."], "on_the_method": {"known_error": "We have no test on magnets or on bands as narrow as its electrons' and holes', whose masses depend strongly on the functional and the U, and whose real carriers often hop as small polarons."}}, "run_times": {"this_property": ["r²SCAN+U single point with band energies, 6 runs (20 atoms, 126 k-points, spin-polarised): from 22 s (bands at 1 k-point) to 1.8 min (bands at 320 k-points) on 16 vCPUs (Intel Xeon), summing to 5.8 min.", "BoltzTraP2, band interpolation and Boltzmann transport (20 atoms, 20 bands, 406 irreducible k-points): 6 s on 4 vCPUs (AMD EPYC).", "Together these used 93 vCPU-minutes."]}}